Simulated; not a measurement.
{"formula": "Ca3OSe2", "space_group": "C2/c", "property": "electric field gradients and quadrupole couplings", "method": {"name": "r²SCAN", "program": "dft", "known_error": "In our tests on 74 crystals, 83 quadrupole couplings of various elements lay typically 10% from the measured ones, and within 25% four times in five, though small ones can be far off."}, "notes": ["The gradients are for atoms at rest. Vzz is the tensor's principal value of largest size. A coupling is the size of eQVzz/h, for the isotope's tabulated quadrupole moment Q (Stone, IAEA, INDC(NDS)-0833, 2021). A site's number counts its element's sites in the structure's order.", "The remaining notes are on the crystal's structure and ground state.", "The gap in r²SCAN is typically 20 to 30% too narrow, by our tests."], "caution": "Some of these results are doubtful; see the notes after them.", "values": {"sites": {"Ca1": {"Vzz_1e21_V_per_m2": -10.7, "asymmetry": 0.17, "isotope": "43Ca", "quadrupole_coupling_size_MHz": 10.6, "highest_NQR_line_MHz": 2.26}, "Ca2": {"Vzz_1e21_V_per_m2": 4.28, "asymmetry": 0.98, "isotope": "43Ca", "quadrupole_coupling_size_MHz": 4.22, "highest_NQR_line_MHz": 0.813}, "Ca3": {"Vzz_1e21_V_per_m2": -5.57, "asymmetry": 0.22, "isotope": "43Ca", "quadrupole_coupling_size_MHz": 5.5, "highest_NQR_line_MHz": 1.17}, "Ca4": {"Vzz_1e21_V_per_m2": -5.4, "asymmetry": 0.63, "isotope": "43Ca", "quadrupole_coupling_size_MHz": 5.32, "highest_NQR_line_MHz": 1.09}, "O": {"Vzz_1e21_V_per_m2": -0.67, "asymmetry": 0.57, "Vzz_axis": "at 34° to its shortest bond (to Ca)", "isotope": "17O", "quadrupole_coupling_size_MHz": 0.414, "highest_NQR_line_MHz": 0.118}, "Se1": {"Vzz_1e21_V_per_m2": 3.23, "asymmetry": 0.81}, "Se2": {"Vzz_1e21_V_per_m2": -4.53, "asymmetry": 0.34}}}, "structure": {"cell": {"a": 6.369, "b": 12.688, "c": 13.916, "beta": 94.04}, "sites": [["Ca", "4e", 0, 0.0107, 0.25], ["Ca", "4e", 0, 0.4027, 0.25], ["Ca", "8f", 0.1859, 0.3281, 0.8681], ["Ca", "8f", 0.2321, 0.0953, 0.5349], ["O", "8f", 0.2241, 0.4966, 0.8368], ["Se", "8f", 0.2227, 0.207, 0.3464], ["Se", "8f", 0.2384, 0.1042, 0.9258]], "relaxed_in": "r²SCAN", "starting_structure": "a calculated one from the Alexandria database"}, "ground_state": {"method": "r²SCAN", "program": "dft", "energy_above_hull_meV_per_atom": 103, "magnetic_order": "none"}, "notes_on_the_results": {"notes": ["By Löwdin's projections, O's p orbital along the axis of Vzz holds 1.69 electrons, and the two across it 1.68 each on average. These counts move charge from anions to cations, so they compare only between sites with like neighbours, and to about 0.03 electron. In our tests an imbalance of under 0.2 electron followed the gradient poorly.", "Where the asymmetry is near 1, Vzz's sign and axis say little."]}, "run_times": {"this_property": ["r²SCAN single point with electric field gradients (24 atoms, 80 k-points): 13 s on 16 vCPUs (AMD EPYC).", "r²SCAN single point (24 atoms, 80 k-points): 25 s on 16 vCPUs (AMD EPYC).", "Together these used 10 vCPU-minutes."]}}